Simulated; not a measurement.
{"formula": "LaMg3Bi3", "space_group": "R-3", "property": "point defect", "of": {"defect": "Zr on La's site"}, "method": {"name": "r²SCAN+rVV10 supercell at one k-point, searched from several starting structures in PBEsol, corrected for its size, and set against HSE06's band edges", "program": "VASP 6.6.1, with our DFT code for the band edges and the permittivity, and pydefect 0.10.1 for the correction"}, "notes": ["Charges from +1 to −3 were calculated, in a supercell of 56 atoms whose images lie 12.2 Å apart. There, at one mean-value k-point, away from Γ, VASP relaxed 19 defect structures with PBEsol, and then, with r²SCAN+rVV10, the best at each charge that the defect held. A relaxation stops, often at its first step in the second functional, once it is predicted to gain under 4 meV more in the first or 8 meV in the second, and that gain is counted. One that runs out of steps may have up to 50 meV left. The size correction (after Kumagai and Oba) uses a static permittivity of 18 to 24 by axis.", "Each charge's spin was chosen at a k-point that splits degenerate levels, and in PBEsol unless another came close there, so a higher one may be the true one. Only the nearest neighbours are listed, so longer bonds may be left out.", "The remaining notes are on the crystal's structure and ground state.", "Without spin–orbit coupling, the gap in r²SCAN+rVV10 of a compound of Pb, Bi or Po can be far wider than the real one, as it is in PbTe and Bi₂Te₃.", "With spin–orbit coupling a gap in r²SCAN+rVV10 is usually too narrow, so it needn't be nearer the real one than the gap without."], "caution": "Some of these results are doubtful; see the notes after them.", "values": {"host_band_gap_eV": 1.04, "stable_charges": [1, 0, -1], "further_charges_may_be_stable": true, "transition_levels": [{"charges": "+1/0", "above_valence_band_eV": 0.49, "below_conduction_band_eV": 0.55}, {"charges": "0/-1", "above_valence_band_eV": 0.87, "below_conduction_band_eV": 0.17}], "formation_energy_with_fermi_level_at_valence_band_top_eV": {"+1": 0.79, "0": 1.28, "-1": 2.15}, "formation_energy_with_fermi_level_in_mid_gap_eV": 1.28, "growth_for_these_energies": {"favours_the_defect": "most", "chemical_potentials_from_elements_at_0_K_eV": {"Zr": -0.73, "La": -2.39}, "in_equilibrium_with": ["solid Mg₃Bi₂ from the Materials Project", "solid ZrBi from the Materials Project"]}, "unpaired_electrons": {"+1": 0, "0": 1, "-1": 2}, "capture_of_a_carrier": {"charge_before": 1, "captures": "electron", "zero_phonon_line_eV": 0.55, "relaxation_energy_eV": 0.09, "mean_phonon_energy_meV": null, "huang_rhys_factor": null, "classical_barrier_to_nonradiative_capture_eV": null, "emission_peak_if_radiative_eV": 0.46, "emission_width_at_300_K_eV": 0.16}}, "structure": {"cell": {"a": 8.25, "c": 22.95}, "sites": [["La", "6c", 0, 0, 0.1663], ["Mg", "18f", 0.0022, 0.3343, 0.6235], ["Bi", "18f", 0.0014, 0.3319, 0.42]], "relaxed_in": "r²SCAN+rVV10", "starting_structure": "a guess, made by putting other elements into another crystal's structure, and relaxing or resizing it with learned potentials"}, "ground_state": {"method": "r²SCAN+rVV10", "program": "our DFT code", "energy_above_hull_meV_per_atom": 0, "magnetic_order": "none"}, "notes_on_the_results": {"notes": ["Aligned by the mean electrostatic potential, HSE06's valence-band top lies 0.05 eV below r²SCAN+rVV10's, and its conduction-band bottom 0.05 eV above r²SCAN+rVV10's, whose gap is 0.95 eV with the supercell's settings. These values leave out spin–orbit coupling, which narrows the ground state's gap by 0.48 eV. Unless it is said below, a deep level stays put while those edges move, so its depth changes by that edge's shift.", "At a charge of +1, it has 6 Bi at 3.10 to 3.18 Å and 6 Mg at 3.87 to 4.03 Å, where La had 6 Bi at 3.31 Å and 6 Mg at 3.94 to 3.97 Å. At a charge of 0, with one unpaired electron and 81% of the atoms' spin on one Zr, it has 6 Bi at 3.17 to 3.21 Å and 6 Mg at 3.89 to 4.02 Å, where La had 6 Bi at 3.31 Å and 6 Mg at 3.94 to 3.97 Å. At a charge of −1, with two unpaired electrons and 80% of the atoms' spin on one Zr, it has 6 Bi at 3.15 to 3.26 Å and 6 Mg at 3.82 to 4.06 Å, where La had 6 Bi at 3.31 Å and 6 Mg at 3.94 to 3.97 Å.", "At a charge of +1 the defect can capture an electron from the conduction-band bottom, which frees 0.55 eV. The atoms then move, by 2.2 amu^½ Å in mass-weighted distance, and give 0.09 eV to phonons, so the emission peaks at 0.46 eV. Of that relaxation, 0.04 eV is the correction for the cell's size, mostly for the ions' polarisation beyond it. The motion and its forces are only those within the cell. They relax too little within the cell for the phonons' energy to be told from noise, but by a classical estimate the band is 0.16 eV wide at half its height at 300 K. As it came, that energy is 18 meV, for a Huang–Rhys factor of 5.1, which is only for information. The two states' parabolas cross 0.57 eV up, which is the classical barrier to capture without light. Any error in HSE06's gap passes into these energies. This isn't the light of a transition within Zr's own d or f shells, which wasn't calculated. With so little relaxation the barrier can't be told from noise either. In our tests in GaN, this method's emission peaks were 0.15 to 0.9 eV too low.", "Where Zr has a partly filled d or f shell, its levels are less sure, since r²SCAN misplaces such a shell. At a charge of −3 a state with two unpaired electrons lay lowest in PBEsol, but had some of its charge in a band. So the one that was kept, with no unpaired electrons, may be an excited state, and that charge more stable than it seems. Much of the conduction-band bottom lies on La, whose 4f levels r²SCAN+rVV10 misplaces, so the defect's levels are less sure than usual.", "With the Fermi level at the valence-band top, the formation energy is 5.46 eV at a charge of −3. By these runs that charge is never stable, and in a larger cell the defect may not keep it."], "on_the_method": {"known_error": "Twenty donors' levels were 0.15 eV from measured ones on average, but the seven deeper than 0.1 eV were 0.4 off and the worst 1.4; formation energies were 0.5 eV off for Schottky and Frenkel pairs, nearly all in halides, and a like calculation of neutral oxygen vacancies was 0.8 eV off."}}, "run_times": {"this_property": ["Our DFT code, r²SCAN single point, 2 runs (14 atoms): 7 s (25 k-points) and 18 s (98 k-points) on 4 vCPUs (AMD EPYC).", "Our DFT code, r²SCAN single point with band energies, 2 runs (14 atoms, 25 k-points): 8 s (bands at 32 k-points) and 15 s (bands at 44 k-points) on 16 vCPUs (AMD EPYC).", "Our DFT code, r²SCAN single point with band energies (14 atoms, 25 k-points, bands at 15 k-points): 11 s on 4 vCPUs (AMD EPYC).", "Our DFT code, HSE06 single point with band energies (14 atoms, 50 k-points, bands at 1 k-point): 2.5 min on 16 vCPUs (AMD EPYC).", "Our DFT code, r²SCAN single point with band energies (14 atoms, 50 k-points, bands at 4 k-points): 26 s on 4 vCPUs (Intel Xeon).", "Our DFT code, r²SCAN DFPT Γ-point phonons, permittivity and Born charges with their ground state (14 atoms, 4×4×4 k-mesh, 6×6×6 k-mesh for the density and further k-points of its own for the field's response): 3.4 min on 16 vCPUs (AMD EPYC).", "pydefect, finite-size charge corrections, 28 runs: 2 to 4 s each on 4 vCPUs (Intel Xeon), summing to 69 s.", "Its runs, timed or not, include those on the perfect crystal, and any on an element, but not those behind its hull of competing phases."]}}